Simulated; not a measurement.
{"formula": "Ba6BiB3S12", "space_group": "P2_1/c", "property": "relaxed structure and ground state", "method": {"name": "rVV10", "program": "VASP 6.6.1", "in_general": "The crystal is relaxed with density functional theory in VASP, a plane-wave PAW code, using rVV10, a nonlocal van der Waals functional, with spin. DFT starts from a learned potential's guess (PET-MAD or PET-OMat) where that lies near the starting structure, and from the starting structure too where the guess goes far. A few collinear magnetic orders are tried wherever a moment survives, and the relaxation keeps the starting symmetry unless such an order lowers it. All this is at 0 K, for perfectly ordered crystals, without zero-point energy, spin–orbit coupling or a Hubbard U. VASP gives the energies, forces and stresses, and our own optimiser moves the atoms and the cell, with the stress corrected for the finite cutoff.", "caveats": ["Spin–orbit coupling, which is left out, may narrow this gap. In our tests on 266 insulators with bismuth, pooled over methods from PBE and r²SCAN to hybrids and G₀W₀, it took 0.45 eV off the gap in the median, and up to 1.7."]}, "values": {"volume_Å3_per_atom": 25.91, "density_g_per_cm3": 4.22, "formation_energy_eV_per_atom": -1.52, "band_gap_eV": 2.44, "least_direct_gap_eV": 2.44, "magnetic_order": "none"}, "structure": {"cell": {"a": 12.983, "b": 21.255, "c": 8.435, "beta": 101.63}, "sites": [["Ba", "4e", 0.0117, 0.1575, 0.3669], ["Ba", "4e", 0.1085, 0.6328, 0.6608], ["Ba", "4e", 0.2625, 0.082, 0.0635], ["Ba", "4e", 0.2688, 0.0116, 0.5527], ["Ba", "4e", 0.368, 0.6381, 0.4066], ["Ba", "4e", 0.4856, 0.6653, 0.9678], ["Bi", "4e", 0.2603, 0.2441, 0.7406], ["B", "4e", 0.057, 0.0064, 0.7691], ["B", "4e", 0.2392, 0.7207, 0.0284], ["B", "4e", 0.4712, 0.5308, 0.733], ["S", "4e", 0.0787, 0.0179, 0.2414], ["S", "4e", 0.0932, 0.0854, 0.7092], ["S", "4e", 0.1068, 0.2054, 0.023], ["S", "4e", 0.14, 0.7354, 0.3919], ["S", "4e", 0.1644, 0.5476, 0.3498], ["S", "4e", 0.2272, 0.6352, 0.0336], ["S", "4e", 0.2632, 0.1518, 0.4222], ["S", "4e", 0.3371, 0.5569, 0.7328], ["S", "4e", 0.352, 0.7421, 0.6598], ["S", "4e", 0.4065, 0.2061, 0.1037], ["S", "4e", 0.4339, 0.0872, 0.8176], ["S", "4e", 0.4945, 0.5501, 0.2067]], "relaxed_in": "rVV10", "starting_structure": "a measured one from the Crystallography Open Database", "before_relaxation": {"space_group": "P2_1/c", "cell": {"a": 12.946, "b": 21.17, "c": 8.421, "beta": 101.69}, "sites": [["Ba", "4e", 0.0121, 0.1581, 0.3697], ["Ba", "4e", 0.1096, 0.6322, 0.659], ["Ba", "4e", 0.2637, 0.0824, 0.0614], ["Ba", "4e", 0.2684, 0.012, 0.5496], ["Ba", "4e", 0.369, 0.6377, 0.4052], ["Ba", "4e", 0.4862, 0.6665, 0.9697], ["Bi", "4e", 0.26, 0.247, 0.738], ["B", "4e", 0.057, 0.0057, 0.7698], ["B", "4e", 0.2371, 0.7207, 0.0279], ["B", "4e", 0.472, 0.5306, 0.7349], ["S", "4e", 0.0785, 0.0187, 0.2383], ["S", "4e", 0.0923, 0.0848, 0.7096], ["S", "4e", 0.1096, 0.2049, 0.0266], ["S", "4e", 0.135, 0.7372, 0.3934], ["S", "4e", 0.1645, 0.5486, 0.3459], ["S", "4e", 0.2303, 0.6353, 0.0316], ["S", "4e", 0.2629, 0.1525, 0.4189], ["S", "4e", 0.3371, 0.5563, 0.7297], ["S", "4e", 0.3468, 0.74, 0.659], ["S", "4e", 0.4086, 0.206, 0.1158], ["S", "4e", 0.4334, 0.0874, 0.8146], ["S", "4e", 0.4934, 0.5497, 0.2036]]}}, "measured": ["The calculation began from the structure of COD 4342933 (Li et al., Inorganic Chemistry, 2015, doi:10.1021/acs.inorgchem.5b00189)."], "notes_on_the_results": {"notes": ["Relaxed Ba₆BiB₃S₁₂: space group P2_1/c, 88 atoms in the primitive cell, 25.91 Å³ per atom, 4.22 g/cm³", "Neighbours: Ba1 has 9 S at 3.11 to 3.85 Å. Ba2 has 9 S (8 at 3.20 to 3.39 and 1 at 3.92 Å) [1 more S at 4.48 Å]. Ba3 and Ba6 have 9 S at 3.16 to 3.71 Å. Ba4 has 8 S at 3.16 to 3.34 Å. Ba5 has 9 S at 3.11 to 3.59 Å. Bi has 5 S (3 at 2.63 to 2.69 and 2 at 3.33 to 3.36 Å) [BiS₃ trigonal pyramid; 1 more S at 3.50 Å]. B1, B2 and B3 have 3 S at 1.81 to 1.84 Å. S1, S2, S11 and S12 have 1 B at 1.82 to 1.84 Å and 4 Ba at 3.16 to 3.42 Å. S3 has 1 Bi at 2.65 Å and 4 Ba (2 at 3.29, 1 at 3.33 and 1 at 3.52 Å). S4, S5 and S6 have 1 B at 1.81 to 1.83 Å and 5 Ba at 3.11 to 3.85 Å. S7 has 2 Bi at 2.69 and 3.33 Å and 4 Ba at 3.17 to 3.37 Å. S8 has 1 B at 1.83 Å and 5 Ba (1 at 3.33, 3 at 3.34 and 1 at 3.38 Å). S9 has 1 B at 1.83 Å and 5 Ba (4 at 3.11 to 3.27 and 1 at 3.92 Å). S10 has 2 Bi at 2.63 and 3.36 Å and 4 Ba (3 at 3.18 to 3.28 and 1 at 3.71 Å). The shortest Ba–B distance is 3.46 Å and Ba–Bi 3.99 Å.", "DFT ends in this structure both from the starting structure and from a learned potential's guess.", "Formation energy: −1.520 eV per atom, from bcc Ba (space group Im-3m), rhombohedral Bi (space group R-3m), α-rhombohedral B (space group R-3m) and orthorhombic S₈ (space group Fddd).", "Magnetism: no moments survive from a start with parallel spins.", "Band gap (rVV10): 2.44 eV, direct, at a point near k = (0.05, 0, −0.1). Spin–orbit coupling, which is left out, may narrow this gap. In our tests on 266 insulators with bismuth, pooled over methods from PBE and r²SCAN to hybrids and G₀W₀, it took 0.45 eV off the gap in the median, and up to 1.7. Here k is in the reciprocal axes of the conventional cell."]}, "run_times": {"this_calculation": ["The learned potential PET-MAD, first guess at the structure, which DFT may not use (88 atoms): 37 s on 4 vCPUs (AMD EPYC).", "VASP, rVV10 single point, 3 runs (88 atoms): from 14 min (4 k-points, spin-polarised, light settings) to 44 min (12 k-points) on 32 vCPUs (AMD EPYC), summing to 83 min.", "The learned potential PET-OMat, finite-difference Hessian to precondition DFT's relaxation, 2 runs (88 atoms): 35 to 36 s each on 4 vCPUs (AMD EPYC).", "VASP, rVV10 relaxation, 2 runs (88 atoms): 36 min (3 k-points, 4 steps) and 97 min (4 k-points, 5 steps) on 32 vCPUs (AMD EPYC).", "VASP, rVV10 single point with band energies (88 atoms, 6 k-points, bands at 80 k-points): 5.0 h on 32 vCPUs (AMD EPYC).", "Together these used 276 vCPU-hours."]}}